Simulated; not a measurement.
{"fragment": "AlH(Me-amd)", "formula": "AlC4H10N2", "abbreviations": {"Me-amd": "N,N'-dimethylacetamidinate, C4H9N2"}, "face": "NiAl(110)", "about": "Part of a network of reactions for the thermal atomic layer deposition of NiAl on itself. The slab was cut from the crystal at rev-vdW-DF2's lattice (a = 2.881 Å), and is 6.2 Å thick, with its lowest 50% of atoms held and Al and Ni outermost. In rev-vdW-DF2 it had the lowest surface energy of 8 endings of 5 low-index faces that aren't polar, each in its smallest cell, at chemical potentials midway between those of the film's equilibria with its two neighbouring solids. In rev-vdW-DF2's tests of this slab with Cl, CO and an adatom, a finer k-mesh than the energies' moved an energy of adsorption by up to 0.02 eV (1.2%), a wider cell (where the site was the same) by 0.01 eV (1.1%), and more held layers by 0.04 eV (2.9%), where the percentages are of those energies' mean size.", "method": "Plane-wave PAW DFT. rev-vdW-DF2 made the structures and vibrations, from starts that learned potentials proposed, and r²SCAN+rVV10, optB88-vdW and RPBE are single points on those structures. optB88-vdW is close kin to rev-vdW-DF2, so their agreement shows little, and RPBE has no dispersion, so it binds large fragments too weakly. A star marks what is adsorbed. Each fragment is alone in its cell on a clean face, where a film that grows is crowded and rough. Energies are electronic, with no zero-point energy unless they say so. The slab is Al32Ni32, with its lowest 32 atoms held, in a cell of 0.94 nm² by 25 Å, with a dipole correction. Its k-mesh is 2×2 shifted for structures and 3×3 for energies, which are extrapolated from a Gaussian smearing of 0.2 eV. Each energy had a search for lower electronic states. rev-vdW-DF2's also tested for a magnet, and the other methods have spin only where it found one. Free molecules and solids were relaxed in rev-vdW-DF2 too, in cells and meshes of their own, and each method has one cutoff for them and the slab. Atoms count as bonded within 1.22 times the sum of their covalent radii plus 0.1 Å, and hollows of different stacking aren't told apart. Wavenumbers are with the slab held still, so by the reduced mass the stretch of a bond to one of its atoms is too low, by up to about half where that atom is much the lighter.", "search": "The learned potential PET-MAD relaxed 112 starts, which were made by docking it at random sites. It then tried 96 changes to the lowest. Another learned potential relaxed 144 more starts. DFT relaxed 3 of the proposed structures.", "known_errors": ["Against 9 binding energies of H, O and small molecules on Ru, Rh and Ir, derived from measurements, the mean absolute error was 0.33 eV (29% of the mean size) in rev-vdW-DF2, 0.49 (43%) in r²SCAN+rVV10, 0.33 (29%) in optB88-vdW and 0.29 (25%) in RPBE. In rev-vdW-DF2, all of them were too strong. RPBE's error is mostly that of NH₃ and two alkanes, which it binds too weakly or not at all. In rev-vdW-DF2, 7 differences between them of over 0.2 eV (0.61 on average) were 25% off, and 100% had the right sign. So rev-vdW-DF2 missed our pass mark (0.2 eV and 25%, with differences under 50% off and 85% right in sign). Trends between faces are barely tested. No measured case had a halogen, a precursor or a large ligand, or was on Mo or a compound.", "In all 26 whole reactions that were checked against tabulated enthalpies (of metal halides, carbonyls and RuO₄), all four methods put the way from the gaseous precursor to the film too far uphill, by a mean 1.6 to 1.9 eV a molecule (47% to 57% of the mean size). Their spread doesn't show this error, and how it's shared among the steps is unknown.", "A random 75 early fragments were searched again, about three times as hard and from another seed. In rev-vdW-DF2 that found a state over 0.1 eV lower (3% of a mean formation energy) in 6 of them, by at most 0.8 eV. The larger ones among them had had about 50 to 65 starts on PET-MAD, where later ones have 112."], "first_starts_that_became_something_else_on_PET-MAD": {"Al(Me-amd)* + H*": 20}, "formation_energy_eV": {"reaction": "Al(solid) + 4 CH4(g) + 2 NH3(g) → AlH(Me-amd)* + 6 H2(g)", "rev-vdW-DF2": 2.09, "r²SCAN+rVV10": 2.38, "optB88-vdW": 1.89, "RPBE": 3.69, "range": "1.80 eV, 72% of their mean size (0.49 eV without RPBE)", "signs": "agree"}, "in_rev-vdW-DF2": {"bonded": "Al to 2 Al and 2 Ni; H to 1 Ni", "bonds_to_the_slab_Å": {"Al1–Ni(s)": [2.37, 2.41], "Al1–Al(s)": [2.87, 2.89], "H17–Ni(s)": [1.57]}, "own_bonds_Å": {"Al1–N6": 1.93, "C2–N6": 1.44, "Al1–C7": 2.35, "N6–C7": 1.34, "C7–C8": 1.5, "Al1–N12": 1.93, "C7–N12": 1.34, "N12–C13": 1.45, "Al1–H17": 1.85}, "bader_charge_e": 0.71, "bader_charges_e": {"Al1": 2.05, "C2": 0.37, "N6": -1.37, "C7": 0.98, "C8": 0.02, "N12": -1.37, "C13": 0.36}, "work_function_eV": {"clean": 4.89, "with_it": 3.24}, "d_band_centre_of_the_bonded_atoms_when_clean_eV": -1.53, "largest_move_of_a_slab_atom_Å": 0.24, "wavenumbers_cm-1": "15 26 41 52 81 88 105 109 130 153 195 231 256 278 325 346 500 557 578 588 797 924 936 1009 1064 1086 1105 1126 1140 1254 1347 1384 1403 1418 1426 1441 1441 1443 1447 1495 1513 1565 2891 2896 2936 2943 2947 2999 3001 3010 3053", "poses_and_their_eV_above_it_on_the_structures_mesh": [["Al to 2 Al and 2 Ni; H to 1 Ni", 0.0], ["Al to 2 Al and 2 Ni; H to 1 Al", 0.21]], "structure_Å": "Al1 0.00 0.00 1.87; C2 2.31 -0.92 3.90; H3 2.79 -1.47 3.08; H4 3.02 -0.15 4.24; H5 2.15 -1.64 4.73; N6 1.07 -0.36 3.43; C7 0.27 0.43 4.16; C8 0.53 0.80 5.59; H9 1.35 1.53 5.63; H10 0.84 -0.08 6.16; H11 -0.36 1.25 6.05; N12 -0.76 0.86 3.42; C13 -1.80 1.76 3.87; H14 -2.48 1.96 3.03; H15 -1.39 2.73 4.20; H16 -2.40 1.33 4.69; H17 -1.03 -1.51 1.61; Al(s) -1.80 1.10 -0.09; Al(s) 1.65 -1.34 -0.08; Ni(s) 0.74 1.02 -0.14; Ni(s) -0.91 -1.31 0.06"}, "run_times": ["a search for a fragment's poses with the learned potential PET-MAD (81 atoms): 625 s on 16 vCPUs (AMD EPYC).", "relaxations with a learned potential, and not DFT (81 atoms): 10 s on one shared H100.", "rev-vdW-DF2 relaxation of a slab, 4 runs (64 to 81 atoms): 23 to 556 s each on 16 vCPUs (AMD EPYC).", "rev-vdW-DF2 single point on a slab, with a search for lower electronic states, 3 runs (64 to 81 atoms): 12 to 214 s each on 16 vCPUs (AMD EPYC).", "r²SCAN+rVV10 single point on a slab, with a search for lower electronic states, 2 runs (64 to 81 atoms): 68 to 146 s each on 16 vCPUs (AMD EPYC).", "optB88-vdW single point on a slab, with a search for lower electronic states, 2 runs (64 to 81 atoms): 25 to 62 s each on 16 vCPUs (AMD EPYC).", "RPBE single point on a slab, with a search for lower electronic states, 2 runs (64 to 81 atoms): 17 to 39 s each on 16 vCPUs (AMD EPYC).", "rev-vdW-DF2 force constants of an adsorbate by finite differences in the DFT code, 3 runs (81 atoms): 425 to 452 s each on 16 vCPUs (AMD EPYC)."]}